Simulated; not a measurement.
{"formula": "Cu2MgSiSeS3", "space_group": "Cm", "property": "Seebeck coefficient against doping and temperature", "of": {"carriers": "holes"}, "method": {"name": "Boltzmann equation at a constant relaxation time, on HSE06's bands with spin–orbit coupling", "program": "The DFT code and BoltzTraP2 26.3.1", "known_error": "In our only tests with gaps over 1 eV in r²SCAN, on three oxides and TiCoSb, whose gaps reach 2.2 eV, it fell short of all 14 measured coefficients, typically by a third. Our tests had bands that were fitted to HSE06's levels at fewer k-points."}, "notes": ["Each mass is that of one parabolic band with as many holes and the same conductivity or Seebeck coefficient.", "The values without an axis are for grains of all orientations side by side. In so low a symmetry the axes are the conductivity's principal ones, which are found anew at each doping and temperature.", "While one sign of carrier conducts, the coefficient depends on how the relaxation time changes with energy, and not on its length. The second set of values has scattering in proportion to the density of states, which in doped crystals missed measurements by more, nearly always falling short, and sometimes had the wrong sign.", "Doping only moves the Fermi level in the static crystal's bands, which is crude at 10²¹ per cm³. Phonon drag and polarons are left out, and whether the crystal can be so doped or so heated isn't calculated.", "The remaining notes are on the crystal's structure and ground state.", "r²SCAN puts Cu's and Ag's filled d levels too high, so such a compound's gap is typically 0.6 to 1.1 eV too narrow, and can close."], "caution": "Some of these results are doubtful; see the notes after them.", "structure": {"cell": {"a": 7.73, "b": 7.718, "c": 6.441, "beta": 126.28}, "sites": [["Cu", "4b", 0, 0.236, 0], ["Mg", "2a", 0.4921, 0, 0.4727], ["Si", "2a", 0.9837, 0, 0.4826], ["Se", "2a", 0.3494, 0, 0.746], ["S", "2a", 0.8867, 0, 0.7336], ["S", "4b", 0.3639, 0.2769, 0.234]], "relaxed_in": "r²SCAN", "starting_structure": "a calculated one from the Open Quantum Materials Database"}, "values": {"net_doping_per_cm3": [1e+18, 1e+19, 1e+20, 1e+21], "seebeck_coefficient_microvolt_per_K": {"300 K": [553, 359, 198, 103], "600 K": [718, 520, 330, 167], "900 K": [788, 590, 394, 210]}, "seebeck_coefficient_with_scattering_by_density_of_states_microvolt_per_K": {"300 K": [450, 256, 89, 34], "600 K": [584, 387, 200, 76], "900 K": [672, 474, 281, 123]}, "seebeck_coefficient_by_axis_microvolt_per_K": {"best conducting": {"300 K": [538, 344, 188, 108], "600 K": [712, 515, 326, 166], "900 K": [782, 584, 387, 202]}, "second": {"300 K": [551, 356, 189, 101], "600 K": [705, 508, 319, 176], "900 K": [803, 605, 410, 230]}, "third": {"300 K": [627, 431, 248, 93], "600 K": [747, 549, 351, 159], "900 K": [789, 590, 392, 204]}}, "conductivity_over_relaxation_time_1e18_per_ohm_m_s": {"300 K": [0.029, 0.28, 2.6, 21], "600 K": [0.022, 0.22, 2.2, 19], "900 K": [0.019, 0.19, 1.9, 17]}, "conductivity_over_relaxation_time_by_axis_1e18_per_ohm_m_s": {"best conducting": {"300 K": [0.051, 0.5, 4.3, 35], "600 K": [0.037, 0.37, 3.6, 32], "900 K": [0.031, 0.31, 3.0, 28]}, "second": {"300 K": [0.023, 0.23, 2.1, 15], "600 K": [0.017, 0.17, 1.6, 14], "900 K": [0.014, 0.14, 1.4, 14]}, "third": {"300 K": [0.011, 0.12, 1.3, 14], "600 K": [0.013, 0.14, 1.4, 12], "900 K": [0.012, 0.12, 1.2, 11]}}, "fermi_level_below_the_valence_band_top_eV": {"300 K": [-0.09, -0.03, 0.04, 0.15], "600 K": [-0.27, -0.15, -0.03, 0.12], "900 K": [-0.48, -0.3, -0.12, 0.08]}, "conductivity_mass_in_electron_masses": {"300 K": [0.99, 1.0, 1.1, 1.3], "600 K": [1.3, 1.3, 1.3, 1.4], "900 K": [1.5, 1.5, 1.5, 1.6]}, "seebeck_mass_in_electron_masses": {"300 K": [1.6, 1.6, 2.0, 3.7], "600 K": [2.8, 2.9, 3.0, 3.6], "900 K": [3.3, 3.3, 3.3, 3.5]}, "highest_power_factor_over_relaxation_time_1e10_W_per_m_K2_s": {"300 K": 23, "600 K": 54, "900 K": 77}, "doping_at_that_power_factor_per_cm3": {"300 K": 1e+21, "600 K": 1e+21, "900 K": 1e+21}, "seebeck_coefficient_at_that_power_factor_microvolt_per_K": {"300 K": 103, "600 K": 167, "900 K": 210}, "gap_of_these_bands_eV": 2.69}, "ground_state": {"method": "r²SCAN", "program": "dft", "energy_above_hull_meV_per_atom": 15, "magnetic_order": "none"}, "notes_on_the_results": {"notes": ["HSE06's levels were calculated at every k-point. A rough fit to them, from r²SCAN's bands, served only to choose the first of those k-points.", "The bands have a gap of 2.69 eV, against a gap of 1.88 eV in r²SCAN with spin–orbit coupling.", "Within 0.3 eV of their top, the valence bands have maxima at Γ (one valley), at Γ (one valley, 0.05 eV lower), at the zone-boundary point k = (1, 0, −0.5) (one valley, 0.11 eV lower), at the zone-boundary point k = (0, 1, 0) (one valley, 0.27 eV lower) and further off at other points. Here k is in the reciprocal axes of the conventional cell. Valleys with a barrier of under 15 meV between them count as one. Where two bands cross, the interpolation can make the crossing look like a valley.", "The sums count the calculated bands' states within 1.2 eV of the band edges, with BoltzTraP2's limit on the Fermi function's argument (fd._FD_XMAX) set to 60. For the second set, our script finds the mean squared velocity at each energy in bins of 0.005 meV, on up to eight randomly shifted k-meshes.", "BoltzTraP2 interpolated the bands from 490 k-points that symmetry leaves distinct, and misses further points near the edges by about 1 meV. As a check, the sums were repeated with those further points in the interpolation, with other random shifts. That changes the given tables of Seebeck coefficients and conductivities by 1% or less, with a coefficient's size taken as at least 86 μV/K and at most 500.", "The highest power factor is sought among the dopings of 10¹⁷ to 10²¹ per cm³ that give the coefficient the carriers' own sign, and leave the Fermi level within 0.5 eV of the gap. At 300, 600 and 900 K it is still rising at one of those limits."]}, "run_times": {"this_property": ["r²SCAN+SOC single point with band energies, 7 runs (8 atoms, 60 k-points): from 11 s (bands at 10 k-points) to 50 s (bands at 142 k-points) on 16 vCPUs (AMD EPYC), summing to 3.1 min.", "Gaussian-process model of a hybrid's correction to the bands, 3 runs: 3 to 6 s each on 4 vCPUs (Intel Xeon), summing to 12 s.", "HSE06+SOC single point with band energies, 6 runs (8 atoms, 3×3×3 k-mesh, light settings): from 2.0 min (bands at 19 k-points) to 17 min (bands at 172 k-points) on 16 vCPUs, summing to 53 min.", "BoltzTraP2, band interpolation and Boltzmann transport, 2 runs (8 atoms, 14 bands): 33 s (518 irreducible k-points) and 35 s (490 irreducible k-points) on 4 vCPUs (Intel Xeon).", "BoltzTraP2, band interpolation and search for valleys (8 atoms, 14 bands, 490 irreducible k-points): 6 s on 4 vCPUs (Intel Xeon).", "Together these used 15 vCPU-hours."]}}